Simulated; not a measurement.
{"series": "Monolayers with Pb on the site of a cation beside O on the site of an anion", "what_changes": "the host", "about": "These values are gathered from the members' own records, and the series may have further members that aren't given here. A pair of members is compared in the methods that have both. The methods disagree on it if two put it in opposite orders, each by more than any stated margin, and it's otherwise too close to tell if one is within that margin. Signs are counted likewise. A percentage is null where the mean size is within the margin. Agreement between methods doesn't show that they're right.", "quantities": [{"quantity": "the neutral defect's formation energy, with every element from its own phase, in eV", "methods_and_checks": ["Plane-wave DFT, of single defects or pairs in free-standing monolayers, in cells of 72 to 252 sites at Γ, with no spin–orbit coupling. Each charge's lowest shape and spin was searched for, and charged cells are corrected to a lone defect. HSE06, r²SCAN+rVV10 and rev-vdW-DF2 are relaxed on their own lattices. The screened hybrid, whose exact exchange follows the sheet's screening, is a single point on HSE06's structure. X_Y is X on a site of Y, v a vacancy, ad an adatom and i an interstitial. The levels missed their lab check, by about 15% of the gap against 12 that were measured on substrates, and ordered those no better than chance. HSE06's type of doping was right in 24 of 26 cases. No formation energy was checked against a measurement."], "members": [{"member": "Pb_B–O_N in h-BN", "note": "The defect bends or strains the whole cell, so its energies depend on the cell's size, and a substrate would change them.", "HSE06": 2.77, "r²SCAN+rVV10": 2.59, "rev-vdW-DF2": 2.53}, {"member": "Pb_In–O_Se in InSe", "HSE06": 0.66, "r²SCAN+rVV10": 0.28, "rev-vdW-DF2": -0.05}], "agreement": {"margin": 0.1, "all methods": {"on_each_member's_sign": {"agree": 1, "disagree": 0, "too_close_to_tell": 1}, "on_each_pair's_order": {"agree": 1, "disagree": 0}}, "r²SCAN+rVV10 against HSE06": {"on_each_member's_sign": {"agree": 2, "disagree": 0}, "on_each_pair's_order": {"agree": 1, "disagree": 0}, "mean_difference": -0.28, "mean_absolute_difference_as_percent_of_the_mean_size": 16.3, "mean_absolute_difference_in_changes_between_members_as_percent_of_their_mean_size": 9.5}, "rev-vdW-DF2 against HSE06": {"on_each_member's_sign": {"agree": 1, "disagree": 0, "too_close_to_tell": 1}, "on_each_pair's_order": {"agree": 1, "disagree": 0}, "mean_difference": -0.475, "mean_absolute_difference_as_percent_of_the_mean_size": 27.7, "mean_absolute_difference_in_changes_between_members_as_percent_of_their_mean_size": 22.3}}}, {"quantity": "the (+1/0) level, in eV above the middle of each method's own gap", "methods_and_checks": ["Plane-wave DFT, of single defects or pairs in free-standing monolayers, in cells of 72 to 252 sites at Γ, with no spin–orbit coupling. Each charge's lowest shape and spin was searched for, and charged cells are corrected to a lone defect. HSE06, r²SCAN+rVV10 and rev-vdW-DF2 are relaxed on their own lattices. The screened hybrid, whose exact exchange follows the sheet's screening, is a single point on HSE06's structure. X_Y is X on a site of Y, v a vacancy, ad an adatom and i an interstitial. The levels missed their lab check, by about 15% of the gap against 12 that were measured on substrates, and ordered those no better than chance. HSE06's type of doping was right in 24 of 26 cases. No formation energy was checked against a measurement."], "members": [{"member": "Pb_B–O_N in h-BN", "note": "HSE06's gap is 5.67 eV.", "HSE06": -3.03, "screened hybrid": -2.9, "r²SCAN+rVV10": -3.01, "rev-vdW-DF2": -2.62}, {"member": "Pb_In–O_Se in InSe", "note": "HSE06's gap is 2.27 eV.", "HSE06": 0.02, "screened hybrid": -0.07, "r²SCAN+rVV10": -0.12, "rev-vdW-DF2": 0.0}], "agreement": {"margin": 0.1, "all methods": {"on_each_member's_sign": {"agree": 1, "disagree": 0, "too_close_to_tell": 1}, "on_each_pair's_order": {"agree": 1, "disagree": 0}}, "screened hybrid against HSE06": {"on_each_member's_sign": {"agree": 1, "disagree": 0, "too_close_to_tell": 1}, "on_each_pair's_order": {"agree": 1, "disagree": 0}, "mean_difference": 0.02, "mean_absolute_difference_as_percent_of_the_mean_size": 7.2, "mean_absolute_difference_in_changes_between_members_as_percent_of_their_mean_size": 7.2}, "r²SCAN+rVV10 against HSE06": {"on_each_member's_sign": {"agree": 1, "disagree": 0, "too_close_to_tell": 1}, "on_each_pair's_order": {"agree": 1, "disagree": 0}, "mean_difference": -0.06, "mean_absolute_difference_as_percent_of_the_mean_size": 5.2, "mean_absolute_difference_in_changes_between_members_as_percent_of_their_mean_size": 5.2}, "rev-vdW-DF2 against HSE06": {"on_each_member's_sign": {"agree": 1, "disagree": 0, "too_close_to_tell": 1}, "on_each_pair's_order": {"agree": 1, "disagree": 0}, "mean_difference": 0.195, "mean_absolute_difference_as_percent_of_the_mean_size": 14.1, "mean_absolute_difference_in_changes_between_members_as_percent_of_their_mean_size": 14.1}}}, {"quantity": "the (0/-1) level, in eV above the middle of each method's own gap", "methods_and_checks": ["Plane-wave DFT, of single defects or pairs in free-standing monolayers, in cells of 72 to 252 sites at Γ, with no spin–orbit coupling. Each charge's lowest shape and spin was searched for, and charged cells are corrected to a lone defect. HSE06, r²SCAN+rVV10 and rev-vdW-DF2 are relaxed on their own lattices. The screened hybrid, whose exact exchange follows the sheet's screening, is a single point on HSE06's structure. X_Y is X on a site of Y, v a vacancy, ad an adatom and i an interstitial. The levels missed their lab check, by about 15% of the gap against 12 that were measured on substrates, and ordered those no better than chance. HSE06's type of doping was right in 24 of 26 cases. No formation energy was checked against a measurement."], "members": [{"member": "Pb_B–O_N in h-BN", "note": "HSE06's gap is 5.67 eV.", "HSE06": 2.12, "screened hybrid": 2.29, "r²SCAN+rVV10": 1.77, "rev-vdW-DF2": 1.91}, {"member": "Pb_In–O_Se in InSe", "note": "HSE06's gap is 2.27 eV.", "HSE06": 0.29, "screened hybrid": 0.27, "r²SCAN+rVV10": 0.26, "rev-vdW-DF2": 0.33}], "agreement": {"margin": 0.1, "all methods": {"on_each_member's_sign": {"agree": 2, "disagree": 0}, "on_each_pair's_order": {"agree": 1, "disagree": 0}}, "screened hybrid against HSE06": {"on_each_member's_sign": {"agree": 2, "disagree": 0}, "on_each_pair's_order": {"agree": 1, "disagree": 0}, "mean_difference": 0.075, "mean_absolute_difference_as_percent_of_the_mean_size": 7.9, "mean_absolute_difference_in_changes_between_members_as_percent_of_their_mean_size": 10.4}, "r²SCAN+rVV10 against HSE06": {"on_each_member's_sign": {"agree": 2, "disagree": 0}, "on_each_pair's_order": {"agree": 1, "disagree": 0}, "mean_difference": -0.19, "mean_absolute_difference_as_percent_of_the_mean_size": 15.8, "mean_absolute_difference_in_changes_between_members_as_percent_of_their_mean_size": 17.5}, "rev-vdW-DF2 against HSE06": {"on_each_member's_sign": {"agree": 2, "disagree": 0}, "on_each_pair's_order": {"agree": 1, "disagree": 0}, "mean_difference": -0.085, "mean_absolute_difference_as_percent_of_the_mean_size": 10.4, "mean_absolute_difference_in_changes_between_members_as_percent_of_their_mean_size": 13.7}}}]}